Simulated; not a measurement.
{"formula": "Ni4IrCu", "space_group": "C2/m", "property": "Mössbauer parameters", "of": {"nucleus": "193Ir"}, "method": {"name": "r²SCAN", "program": "dft", "known_error": "These runs use the DFT code's usual PAW data, as the ground state did."}, "notes": ["The hyperfine field rests on the calculated magnetic order, leaves out its orbital and dipolar parts, which can be as large, and isn't given as a value. It has hardly been tested at this nucleus, and may be several times off.", "Spin–orbit coupling is left out, which can move the gradients at and beside Ir. In our tests it moved some heavy elements' by next to nothing, and Bi's in Bi₂Se₃ by over half.", "The gradients are those of the magnetic state, whose order, uneven filling of the orbitals or slight distortion can give a site a gradient or an asymmetry that the structure's symmetry forbids.", "The remaining notes are on the crystal's structure and ground state.", "r²SCAN can give a metal moments that are too large, or that the real one lacks, and can choose the wrong order."], "structure": {"cell": {"a": 4.371, "b": 7.571, "c": 4.383, "beta": 109.49}, "sites": [["Ni", "4g", 0, 0.3328, 0], ["Ni", "4h", 0, 0.1679, 0.5], ["Ir", "2a", 0, 0, 0], ["Cu", "2d", 0, 0.5, 0.5]], "relaxed_in": "r²SCAN", "starting_structure": "a calculated one from the Alexandria database"}, "values": {"sites": {"Ir": {"isomer_shift_mm_per_s": 0.97, "quadrupole_splitting_mm_per_s": -0.3, "Vzz_1e21_V_per_m2": -1.83, "asymmetry": 0.67, "Vzz_axis": "at 90° to its shortest bond (to Ni)", "contact_hyperfine_field_T": null}}}, "ground_state": {"method": "r²SCAN", "program": "dft", "energy_above_hull_meV_per_atom": 37, "magnetic_order": "ferromagnetic"}, "notes_on_the_results": {"notes": ["The parameters are for atoms at rest. Velocities are for the γ ray of 73 keV. The splitting has the sign of eQVzz, for the ground level's tabulated quadrupole moment Q of +751 mb (Stone, IAEA, INDC(NDS)-0833, 2021).", "At Ir, a coarser mesh of k-points changes the quadrupole splitting by 0.02 mm/s.", "At Ir the calculation gives a contact hyperfine field of −50.5 T, counted as positive along the crystal's net spin moment.", "By Löwdin's projections in the DFT code, Ir's d orbitals hold 8.12 electrons, and dxy + dx²−y² − (dxz + dyz)/2 − dz² is −0.06, with z along the axis of Vzz. These counts move charge from anions to cations, so they compare only between sites with like neighbours, and to about 0.03 electron. A positive imbalance makes Vzz more positive, but uneven p orbitals, which aren't counted, often outweigh it.", "The isomer shift is against Ir metal, from the density at the nucleus by a straight line that is fitted to the measured shifts of 7 sites. So few sites make the known error itself unsure, and five of them are complex ions, which we calculated in salts of our own choice."]}, "run_times": {"this_property": ["r²SCAN single point with electric field gradients (6 atoms, 6,144 k-points, spin-polarised): 77 s on 16 vCPUs (Intel Xeon).", "r²SCAN single point with electric field gradients on a coarser k-mesh as a check (6 atoms, 3,150 k-points, spin-polarised): 66 s on 16 vCPUs (Intel Xeon).", "r²SCAN single point (6 atoms, 11×11×11 k-mesh, spin-polarised): 61 s on 16 vCPUs (AMD EPYC).", "Together these used 54 vCPU-minutes."]}}